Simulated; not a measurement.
{"property": "adsorption energy", "adsorbate": "SiF2", "adsorbate_name": "silicon difluoride", "adsorbate_formula": "F2Si", "surface": "bare RuAl(110)", "series": ["Adsorption of SiF2 on bare silicides and aluminides, changing the compound"], "definition": "The energy of the slab with one adsorbate, less those of the relaxed clean slab and the free adsorbate, so that a negative one means binding. It has no zero-point, thermal or spin–orbit term.", "method": "Plane-wave PAW DFT, with a dipole correction and Gaussian smearing of 0.2 eV, extrapolated to none. r²SCAN+rVV10 relaxed the slabs at a cutoff of 570 eV with a shifted 2×2 mesh, and their energies are single points with a Γ-centred 3×3 mesh. rev-vdW-DF2 and vdW-DF2 each relaxed the lowest structure and its references again, with no search of its own (so a looser form may be lower in it) and with the slab scaled to its own lattice, at 510 eV (570 for vdW-DF2). The free adsorbate is in a box, at Γ with 0.01 eV of smearing. The DFT code's cutoffs are the middle of a smooth edge, and its single points have its search for lower electronic states. The slab's runs have no spin, though r²SCAN+rVV10 would lower the clean one's free energy at this smearing by 0.04 eV by making it magnetic, which is probably an artefact.", "slab": "The slab was cut from the bulk crystal, with 4 atomic layers. The lowest 2 are held at the bulk's places. Its cell has 32 Ru and 32 Al, and one adsorbate on one side, which is 1.00 per nm².", "search": "The learned potential PET-MAD with D3 and another learned potential proposed poses from 208 starts and 24 further moves. DFT took a few steps in 10 trials, and went on to relax 4. The search was for the whole molecule, and didn't look for its reactions, whose products may lie much lower. Starts were put in contact, so a barrier may lie between the gas and a structure here.", "known_errors": "Against 21 measured energies of atoms, CH₃, CO and NO on late transition metals, most at a higher coverage than ours, r²SCAN+rVV10 failed our check. It missed them by 0.55 eV on average (23% of their mean), always binding too strongly, and changes between like cases by 0.14 eV (38%). The other methods' errors in the energies were 20% in rev-vdW-DF2, 8% in vdW-DF2 and 8% in RPBE. For CO and NO alone r²SCAN+rVV10's error was 51%, and it put CO on another site on 4 of 5 metals where it is measured on top. None of those adsorbates had F or Si. Against the RPA on its own structures, on Cu, Ru, Mo and TiN, r²SCAN+rVV10 bound molecules more strongly by 0.42 eV on average (44%, in 38 cases), and atoms and radicals by 0.45 eV (12%, in 17). rev-vdW-DF2 did so by 21% and 13%. In 70 random cases, two searches that were at least as thorough as this one differed by over 0.05 eV in five (by up to 1.2 eV, or about 50%), and in a sixth only one of them found a minimum with the molecule whole. So a lower structure is missed in a few per cent or more. In 25 cases, 1.3 to 2 times the area moved the energy by 0.02 eV on average (1%), and 0.19 at most. On ten metallic faces two more held layers moved CO's and O's energies by 0.06 eV on average (2%), and by 0.13 at most.", "adsorption_energy_eV": {"r²SCAN+rVV10": -3.46, "rev-vdW-DF2": -2.97, "vdW-DF2": -2.11}, "agreement": "The 3 functionals agree on the sign. They span 1.35 eV, or 39% of r²SCAN+rVV10's value.", "in_r²SCAN+rVV10": {"geometry": {"about": "A bond here is a distance within 0.4 Å of the sum of two covalent radii, or 0.3 Å with H.", "binding": "Its Si is bonded to 2 Ru of the surface.", "bonds_to_the_surface": {"adsorbate Si (which had bonds to 2 F) to surface Ru": {"ang": [2.36, 2.36], "bond_index_ICOBI": [0.59, 0.59]}}, "height_of_its_lowest_Si_over_the_outermost_Al_and_Ru_ang": 1.85, "its_most_changed_bonds_free_and_adsorbed_ang": {"Si–F": [[1.599, 1.607], [1.599, 1.607]]}, "angles_free_and_adsorbed_deg": {"at its bonded Si": [[100.6], [99.8]]}, "largest_move_in_the_slab_but_for_H_ang": {"Ru": 0.09}, "shortest_distance_to_its_periodic_images_ang": 8.41}, "parts_of_the_energy_eV": {"straining_the_slab": 0.09, "straining_the_adsorbate": 0.0, "joining_the_two_in_those_shapes": -3.55}, "rVV10's_term_within_the_whole_eV": -0.23, "bader_charges_e": {"net_on_the_adsorbate's_atoms": 0.19, "at_its_closest_bonds_before_and_after": {"adsorbate Si (which had bonds to 2 F)": [1.75, 1.95], "surface Ru": [-1.84, -1.95]}}, "dipole_of_the_free_adsorbate_debye": 0.97, "work_function_clean_and_covered_eV": [4.82, 5.42], "d_band_centre_of_the_clean_site_from_the_fermi_level_eV": {"Ru": -0.92}, "vibrations": {"about": "Harmonic and unscaled. The slab is fixed but for atoms bonded to the adsorbate (unless 6.5 or more times as heavy as their partner), so some modes are partly the slab's. The zero-point change is with all of it fixed. The adsorbed list has only modes with over 12% of their kinetic energy on the adsorbate. Modes against the surface are rough, and those under 100 cm⁻¹ aren't listed.", "free_per_cm": [864, 845, 340], "adsorbed_per_cm": [848, 832, 393, 256, 246, 197, 186, 146, 125], "change_of_zero_point_energy_on_adsorption_eV": 0.06}, "structure": {"about": "In Å, from the slab's nearest atom, with z along the outward normal.", "cell_ang": [[11.907, 0.0, 0.0], [-5.954, 8.42, 0.0], [0.0, 0.0, 23.0]], "adsorbate": ["Si 1.54 0.00 1.79", "F 1.53 -1.23 2.82", "F 1.54 1.23 2.82"], "nearest_atoms_of_the_slab": ["Ru 0.00 0.00 0.00", "Ru 3.07 0.00 0.00", "Al 1.54 -2.10 -0.10", "Al 1.53 2.10 -0.10", "Al 1.54 0.00 -2.13", "Al -1.44 2.14 -0.06", "Al 4.51 -2.14 -0.06", "Al -1.44 -2.14 -0.06", "Al 4.51 2.14 -0.06", "Ru 0.07 -4.22 -0.07"]}}, "as_the_other_functionals_relaxed_it": {"rev-vdW-DF2": {"lattice_longer_by_percent": 0.5, "bond_from_its_Si_to_Ru_ang": 2.38}, "vdW-DF2": {"lattice_longer_by_percent": 2.7, "bond_from_its_Si_to_Ru_ang": 2.42}}, "orbital_levels_from_the_vacuum_eV": {"about": "An empty level within 1.2 eV of the vacuum is left out.", "r²SCAN+rVV10": {"free_adsorbate": {"highest_filled": -7.35, "lowest_empty": -2.88}}}, "runs_below": "They are those on the slab with its adsorbate, and any that ran out of memory. The references' had like inputs, and are left out with their warnings. The first steps were stopped after six on purpose, which the DFT code can call a failure.", "run_times": ["relaxations with a learned potential, and not DFT (67 atoms): 14 s on one shared H100.", "search for poses with the learned potential PET-MAD-S 1.6.0 and D3 (67 atoms): 448 s on 16 vCPUs (Intel Xeon).", "r²SCAN+rVV10 first steps from several poses in the DFT code, 3 runs (67 atoms): 304 to 426 s each on 8 vCPUs (AMD EPYC, Intel Xeon).", "r²SCAN+rVV10 relaxation, 3 runs (67 atoms): 80 to 170 s each on 8 vCPUs (AMD EPYC).", "r²SCAN+rVV10 forces at displaced structures, for vibrations, in the DFT code (67 atoms): 2,069 s on 8 vCPUs (Intel Xeon).", "r²SCAN+rVV10 single point (67 atoms): 284 s on 8 vCPUs (AMD EPYC).", "rev-vdW-DF2 relaxation (67 atoms): 83 s on 8 vCPUs (AMD EPYC).", "rev-vdW-DF2 single point (67 atoms): 51 s on 8 vCPUs (AMD EPYC).", "vdW-DF2 relaxation (67 atoms): 71 s on 8 vCPUs (AMD EPYC).", "vdW-DF2 single point (67 atoms): 124 s on 8 vCPUs (Intel Xeon)."]}